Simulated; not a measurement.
{"formula": "Ca2Rh4GeP3", "space_group": "P-4m2", "property": "relaxed structure and formation energy", "method": {"name": "r²SCAN", "program": "dft", "known_error": "On compounds other than oxides and halides in our tests, it missed measured formation enthalpies by 0.06 eV per atom and volumes by 1.6% on average. Its competing phases and elements may have used any of our builds. Put on one zero, their energies agreed within 0.13 meV per atom in nine of ten, but about one magnetic run in fifty ended in another state."}, "notes": ["A learned potential took the relaxation's first steps, and DFT finished it. No distortion of lower symmetry was looked for, except any that an order of spins or orbitals brings, so the crystal may be unstable against one.", "The hull is built from a list of measured and predicted phases of these elements, in the same method. Most of those were relaxed by a learned potential and then loosely by DFT, which in a few left the potential's cell as it was.", "In our tests the cohesive energies of 22 transition metals missed by 0.4 eV per atom on average, and a compound carries its elements' errors in proportion.", "The states at the Fermi level are averaged over about 0.1 eV.", "A label such as Rh1 counts that element's sites, in the structure's order.", "Our list of phases has no other structure of this formula, so none was compared."], "values": {"formation_energy_eV_per_atom": -0.96, "energy_above_hull_meV_per_atom": 83, "cohesive_energy_eV_per_atom": 4.96, "band_gap_eV": 0.0, "states_at_fermi_level_per_eV_per_atom": 0.37, "unenhanced_sommerfeld_coefficient_mJ_per_K2_per_mol_of_atoms": 0.87, "density_g_per_cm3": 6.68, "volume_Å3_per_atom": 16.33, "magnetic_order": "none", "dimensions_of_bonding": 3, "is_polar": false, "nearest_neighbours_Å": {"Rh–P": 2.32, "Rh–Ge": 2.41, "Ca–Rh": 3.1}, "neighbours": {"Ca": "8 Rh (4 at 3.10 and 4 at 3.22 Å), 6 P (4 at 3.11 and 2 at 3.18 Å) and 2 Ge at 3.18 Å [CaP₆ trigonal prism; 1 more P at 3.80 Å]", "Rh1 and Rh2": "4 P at 2.42 Å, 4 Rh at 2.88 Å and 4 Ca at 3.22 Å [RhP₄ tetrahedron, angles 107 to 114°]", "Rh3": "3 P (1 at 2.32 and 2 at 2.41 Å), 2 Ge at 2.41 Å and 4 Ca at 3.10 Å", "Ge": "4 Rh at 2.41 Å, 4 P at 2.88 Å and 4 Ca at 3.18 Å", "P1": "4 Rh at 2.41 Å, 4 Ge at 2.88 Å and 4 Ca at 3.18 Å [distorted PRh₄Ge₄Ca₄ cuboctahedron]", "P2": "5 Rh (1 at 2.32 and 4 at 2.42 Å) and 4 Ca at 3.11 Å"}, "lowest_mixture_of_other_formulas": [{"formula": "CaRh2P2", "space_group": "P3_221", "share_of_atoms": 0.5, "formation_energy_eV_per_atom": -1.1, "structure_is_by_analogy": true}, {"formula": "CaRh2GeP", "space_group": "I4mm", "share_of_atoms": 0.5, "formation_energy_eV_per_atom": -0.986, "structure_is_from": "OQMD"}], "energy_above_that_mixture_meV_per_atom": 83}, "structure": {"cell": {"a": 4.07, "c": 9.856}, "sites": [["Ca", "2g", 0, 0.5, 0.2527], ["Rh", "1a", 0, 0, 0], ["Rh", "1b", 0.5, 0.5, 0], ["Rh", "2g", 0, 0.5, 0.6314], ["Ge", "1c", 0.5, 0.5, 0.5], ["P", "1d", 0, 0, 0.5], ["P", "2g", 0, 0.5, 0.8672]], "relaxed_in": "r²SCAN", "before_relaxation": {"source": "a calculated one from the Alexandria database", "space_group": "P-4m2", "cell": {"a": 4.094, "c": 9.954}, "sites": [["Ca", "2g", 0, 0.5, 0.2528], ["Rh", "1a", 0, 0, 0], ["Rh", "1b", 0.5, 0.5, 0], ["Rh", "2g", 0, 0.5, 0.6329], ["Ge", "1c", 0.5, 0.5, 0.5], ["P", "1d", 0, 0, 0.5], ["P", "2g", 0, 0.5, 0.8676]]}}, "notes_on_the_results": {"notes": ["Through its 6 P, Ca shares faces with 2 Ca, edges with 2 Ca, 9 Rh and 2 Ge, and corners with 8 Ca (Ca–P–Ca 126 to 135°), 10 Rh and 4 Ge. Through their 4 P, Rh1 and Rh2 each share edges with 4 Ca and 4 Rh, and corners with 8 Ca and 8 Rh (Rh–P–Rh 114 to 123°). Through its 3 P, Rh3 shares edges with 5 Ca and 2 Ge, and corners with 2 Ca, 10 Rh (Rh–P–Rh 107 to 123°) and 4 Ge. Through its 4 P, Ge shares edges with 4 Ca, 4 Rh and 4 Ge, and corners with 8 Ca, 8 Rh and 4 Ge (Ge–P–Ge 180°).", "The formation energy is relative to fcc Ca, fcc Rh, diamond Ge and black P (measured enthalpies usually start from red P or else from white P, which lies higher).", "No lower state came from starting with parallel or opposed spins."]}, "run_times": {"relaxation_and_ground_state": ["The learned potential PET-MAD, first guess at the structure, which DFT may not use (10 atoms): 13 s on 4 vCPUs (AMD EPYC).", "r²SCAN single point, 10 runs: from 9 s (10 atoms, 216 k-points, light settings) to 37 s (20 atoms, 98 k-points, spin-polarised, light settings) on 4 vCPUs, summing to 2.9 min.", "r²SCAN single point, 2 runs (20 atoms, spin-polarised, light settings): 17 s (128 k-points) and 24 s (108 k-points) on 16 vCPUs.", "r²SCAN relaxation, 2 runs (10 atoms): 12 s (256 k-points, 5 steps) and 13 s (576 k-points, 4 steps) on 16 vCPUs (AMD EPYC).", "r²SCAN single point with band energies (10 atoms, 256 k-points, bands at 148 k-points): 11 s on 16 vCPUs (AMD EPYC).", "Together these used 33 vCPU-minutes."]}}